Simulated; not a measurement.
{"formula": "As2Te3", "space_group": "C2/m", "property": "a dopant's or impurity's charge states, levels and formation energy", "of": {"defect": "Zn on As's site", "site": ["As", "4i", 0.2951, 0, 0.8586]}, "series": ["Guests on As's site in As2Te3 (C2/m)", "Zn on As's site in different crystals"], "results": {"r²SCAN+rVV10": {"method": {"name": "r²SCAN+rVV10 supercell at one k-point, searched from several starting structures in PBEsol, corrected for its size, and set against HSE06's band edges, with the energies of the states that are stable or nearly so from a larger supercell of 100 atoms at four k-points", "program": "VASP 6.6.1 for the supercells and the alignment of the band edges, and our DFT code for the host's permittivities, gap in HSE06 and competing phases, with our own scripts for the search, the relaxations and the size correction", "known_error": "As it's run here, 23 levels of single acceptors were 0.20 eV from measured ones on average, or 48% of their mean depth, and mostly too deep. It gave no value for 1 more, which may be the harder ones. For impurities of all sorts it missed our pass mark in Ge, since it lacked over a fifth of the levels and it often mistook the change from one guest to another: 29 levels were 24% of the gap off on average, and mostly too high. The tests of the method as it's run here weren't blind: the calculation, and our rules for which values count, were refined after results on those cases had been seen, though nothing was fitted to them. With earlier builds and no larger supercell, a blind test missed our pass mark on 15 acceptors, whose depths were 0.20 eV from measured ones on average (75% of the mean depth), and mostly too large. Formation energies were checked only for 8 interstitial 3d metals in Si, and were 0.43 eV (16%) from measured ones on average, and mostly too low.", "formation_energies": "They are VASP's, all shifted by under 0.01 eV, which is our DFT code's difference from it on single points at a charge of −1, each with its own elements. That is because VASP's PAW files here are lighter."}, "values": {"host_band_gap_in_HSE06_eV": 0.76, "stable_charges": [1, -1], "further_charges_may_be_stable": true, "transition_levels": [{"charges": "+1/-1", "above_valence_band_eV": 0.01, "below_conduction_band_eV": 0.75}], "formation_energy_with_fermi_level_at_valence_band_top_eV": {"+1": 1.02, "-1": 1.06}, "formation_energy_with_fermi_level_in_mid_gap_eV": 0.68, "growth_for_these_energies": {"favours_the_defect": "most", "chemical_potentials_from_elements_at_0_K_eV": {"Zn": -1.07, "As": -0.02}, "in_equilibrium_with": ["elemental Te", "solid ZnTe from the Materials Project"]}}, "bader_charges": {"method": "Bader's partition of r²SCAN+rVV10's density in our DFT code, on VASP's structures and spins, in units of e. They are usually much smaller than formal charges.", "by_the_cell's_charge": {"+1": {"guest": 0.52, "atom_that_it_replaces": 0.23, "nearest_neighbours": [{"element": "Te", "count": 4, "mean_charge": -0.21, "in_the_perfect_crystal": -0.12}]}, "−1": {"guest": 0.55, "atom_that_it_replaces": 0.23, "nearest_neighbours": [{"element": "Te", "count": 4, "mean_charge": -0.28, "in_the_perfect_crystal": -0.12}]}}}, "second_code": {"method": "Our DFT code repeated the stable states in r²SCAN+rVV10 as single points on VASP's structures and spins, with its own PAW files and its own energies of the elements. It then searched each for a lower electronic state, with the spin free and the atoms held. The structures, the band edges, any change in a larger supercell and any hydrogen-like estimate are taken from the first calculation, so those aren't checked.", "levels_above_valence_band": {"(+1/−1)": {"VASP_eV": 0.01, "dft_eV": 0.02, "difference_as_percent_of_the_gap": 1.1}}, "formation_energy_from_the_elements_in_mid_gap": {"VASP_eV": -0.38, "dft_eV": -0.38, "difference_as_percent": -0.3}, "search_by_charge": {"+1": "It found no state more than 0.05 eV lower.", "−1": "It found no state more than 0.05 eV lower."}}}, "HSE06": {"method": {"name": "HSE06 supercell at one k-point, with the atoms relaxed from where r²SCAN+rVV10 left them after a search in PBEsol, and corrected for its size, with r²SCAN+rVV10's changes of energy in a larger supercell of 100 atoms at four k-points", "program": "Our DFT code, after the semilocal runs in VASP 6.6.1, with our own scripts for the search, the relaxations and the size correction", "known_error": "As it's run here, 22 levels of single acceptors were 0.12 eV from measured ones on average, or 29% of their mean depth. It gave no value for 2 more, which may be the harder ones. For impurities of all sorts it missed our pass mark in Ge, since it lacked over a fifth of the levels and it often mistook the change from one guest to another: 30 levels were 24% of the gap off on average, and mostly too high. The tests of the method as it's run here weren't blind: the calculation, and our rules for which values count, were refined after results on those cases had been seen, though nothing was fitted to them."}, "values": {"host_band_gap_eV": 0.73, "stable_charges": [1, -1], "further_charges_may_be_stable": true, "transition_levels": [{"charges": "+1/-1", "above_valence_band_eV": 0.06, "below_conduction_band_eV": 0.67}]}}, "DD-RSH-CAM": {"method": {"name": "DD-RSH-CAM supercell at one k-point, with the atoms relaxed from where r²SCAN+rVV10 left them after a search in PBEsol, and corrected for its size, with r²SCAN+rVV10's changes of energy in a larger supercell of 100 atoms at four k-points", "program": "Our DFT code, after the semilocal runs in VASP 6.6.1, with our own scripts for the search, the relaxations and the size correction", "known_error": "As it's run here, 20 levels of single acceptors were 0.53 eV from measured ones on average, or 122% of their mean depth, and mostly too deep. We count that as a miss. It gave no value for 4 more, which may be the harder ones. For impurities of all sorts it missed our pass mark in Ge, since it lacked over a fifth of the levels and it often mistook the change from one guest to another: 30 levels were 23% of the gap off on average, and mostly too high. The tests of the method as it's run here weren't blind: the calculation, and our rules for which values count, were refined after results on those cases had been seen, though nothing was fitted to them."}, "values": {"host_band_gap_eV": 0.6, "stable_charges": [0, -1], "transition_levels": [{"charges": "0/-1", "rests_on": "a hydrogen-like model with r²SCAN's band mass", "above_valence_band_eV": 0.0, "below_conduction_band_eV": 0.6, "kind": "shallow acceptor"}]}}}, "formation_energy_from_the_elements_in_mid_gap": {"about": "The guest comes from its element at 0 K, and any atom that it replaces returns to its own, so no compound limits their chemical potentials. The Fermi level is in the middle of HSE06's gap, and each method has its own lowest charge there. The elements have r²SCAN's structures and magnetic orders in each method, but for weak moments and moves worth under 0.05 eV, and any change that r²SCAN found in a larger supercell is added in each. Unless it's noted otherwise, the r²SCAN and rev-vdW-DF2 values are VASP's, shifted by our DFT code's difference from it on single points in r²SCAN. The HSE06 value comes from the same code and supercells as its levels, with no dispersion forces. The rev-vdW-DF2 value comes from single points in VASP on r²SCAN's structures and spins, at each charge within 0.5 eV of the lowest in r²SCAN. HSE06's and rev-vdW-DF2's formation energies haven't been checked against measurements.", "r²SCAN+rVV10": {"program": "VASP, shifted towards our DFT code", "charge": -1, "energy_eV": -0.38}, "HSE06": {"program": "our DFT code", "charge": -1, "energy_eV": -0.58, "by_charge_with_fermi_level_at_valence_band_top_eV": {"+1": -0.34, "−1": -0.21}}, "rev-vdW-DF2": {"program": "VASP, shifted towards our DFT code", "charge": -1, "energy_eV": -0.24}, "agreement": {"on_the_sign": "they agree", "spread_eV": 0.34, "spread_as_percent_of_the_mean_size": 85}}, "explaining_quantities": {"about": "These are for the first supercell, and the charges that came out stable, except those whose energy is only an estimate. Each functional relaxes from the last one's structure, and stops once it's predicted to gain under 8 meV more (16 in r²SCAN, after its first step), so distances may be a few hundredths of an Å off its own minimum, or still the last one's. One k-point can split bonds that should be equal, by as much as 6% for a soft centre in a narrow gap, and so a splitting of that size doesn't show a real distortion. A guest's move off its site may be false too. Orbitals are Kohn–Sham ones at the supercell's one k-point, which misses the band edges, and count from that functional's own valence-band top with no correction for the cell's charge, so they aren't transition levels. The nearest atoms needn't all be bonded.", "host_band_edges_on_r²SCAN+rVV10's_structure_with_the_mean_potentials_aligned": {"r²SCAN+rVV10": {"valence_band_top_eV": 0.0, "conduction_band_bottom_eV": 0.52}, "HSE06": {"valence_band_top_eV": -0.15, "conduction_band_bottom_eV": 0.61}}, "host_static_permittivity_in_r²SCAN_principal_values": [21.2, 119.8, 139.8], "r²SCAN+rVV10": {"moments_and_shares": "within VASP's atomic spheres", "nearest_atoms_of_the_replaced_atom_Å": {"Te": [2.73, 2.83, 2.83, 2.93, 2.93, 3.0]}, "by_charge": {"+1": {"nearest_atoms_Å": {"Te": [2.58, 2.82, 3.69], "As": [3.6]}, "guest_off_its_site_Å": 0.88, "largest_move_of_a_host_atom_Å": 0.71, "the_cell's_moment_μB": 0, "highest_filled_orbital": {"eV": -0.14, "percent_on_the_guest": 1}, "lowest_empty_orbital": {"eV": 0.39, "percent_on_the_guest": 3}}, "-1": {"nearest_atoms_Å": {"Te": [2.63, 2.63, 2.67], "As": [3.63, 3.63]}, "guest_off_its_site_Å": 0.71, "largest_move_of_a_host_atom_Å": 0.52, "the_cell's_moment_μB": 0, "highest_filled_orbital": {"eV": -0.15, "percent_on_the_guest": 2}, "lowest_empty_orbital": {"eV": 0.78, "percent_on_the_guest": 0}}}}, "HSE06": {"moments_and_shares": "Hirshfeld's and Voronoi's, in our DFT code", "nearest_atoms_of_the_replaced_atom_Å": {"Te": [2.7, 2.82, 2.82, 2.91, 2.92, 2.99]}, "by_charge": {"+1": {"nearest_atoms_Å": {"Te": [2.57, 2.9, 3.64], "As": [3.55]}, "guest_off_its_site_Å": 0.88, "largest_move_of_a_host_atom_Å": 0.71, "the_cell's_moment_μB": 0, "highest_filled_orbital": {"eV": -0.17, "percent_on_the_guest": 1}, "lowest_empty_orbital": {"eV": 0.86, "percent_on_the_guest": 3}}, "-1": {"nearest_atoms_Å": {"Te": [2.63, 2.63, 2.65], "As": [3.6, 3.6]}, "guest_off_its_site_Å": 0.67, "largest_move_of_a_host_atom_Å": 0.55, "the_cell's_moment_μB": 0, "highest_filled_orbital": {"eV": -0.2, "percent_on_the_guest": 2}, "lowest_empty_orbital": {"eV": 1.06, "percent_on_the_guest": 0}}}}, "DD-RSH-CAM": {"moments_and_shares": "Hirshfeld's and Voronoi's, in our DFT code", "nearest_atoms_of_the_replaced_atom_Å": {"Te": [2.72, 2.82, 2.82, 2.93, 2.93, 2.99]}, "by_charge": {"-1": {"nearest_atoms_Å": {"Te": [2.67, 2.67, 2.7], "As": [3.63, 3.63]}, "guest_off_its_site_Å": 0.66, "largest_move_of_a_host_atom_Å": 0.52, "the_cell's_moment_μB": 0, "highest_filled_orbital": {"eV": -0.18, "percent_on_the_guest": 2}, "lowest_empty_orbital": {"eV": 0.91, "percent_on_the_guest": 0}}}}}, "structure": {"host": {"relaxed_in": "r²SCAN+rVV10", "relaxed_by": "our DFT code", "cell": {"a": 14.613, "b": 4.022, "c": 9.989, "beta": 94.73}, "sites": [["As", "4i", 0.1175, 0, 0.4386], ["As", "4i", 0.2951, 0, 0.8586], ["Te", "4i", 0.1283, 0, 0.9679], ["Te", "4i", 0.2785, 0, 0.3361], ["Te", "4i", 0.4653, 0, 0.7121]], "starting_structure": "a measured one from the Crystallography Open Database"}, "defect_in_r²SCAN+rVV10": {"supercell_vectors_Å": [[-0.856, 0.0, 9.952], [7.307, -10.054, 0.024], [7.307, 10.054, 0.024]], "the_16_nearest_atoms_from_the_guest_by_charge_Å": {"+1": [["Te", 1.58, 0.19, -2.0], ["Te", 0.47, -2.09, 1.44], ["Te", -2.57, 0.24, 0.42], ["Te", 0.4, 2.4, 1.43], ["As", -2.07, -1.79, 2.33], ["Te", -1.78, -1.92, -2.61], ["Te", -1.86, 2.25, -2.54], ["As", -2.23, 2.26, 2.37], ["Te", 2.13, -0.01, 3.5], ["As", -0.76, -4.08, -0.46], ["As", 0.61, 2.29, -3.45], ["As", 0.72, -2.02, -3.61], ["Te", 4.04, -1.79, 0.57], ["Te", -1.38, 0.2, 4.3], ["As", -0.83, 4.44, -0.5], ["Te", 4.08, 2.11, 0.51]], "-1": [["Te", 1.7, 0.0, -1.98], ["Te", 0.58, -2.19, 1.32], ["Te", 0.58, 2.19, 1.33], ["Te", -2.63, 0.0, 0.46], ["As", -1.98, 2.02, 2.28], ["As", -1.98, -2.02, 2.28], ["Te", -1.58, -2.09, -2.54], ["Te", -1.58, 2.08, -2.54], ["As", 0.86, -2.1, -3.54], ["Te", 2.37, 0.0, 3.48], ["As", 0.85, 2.11, -3.54], ["As", -0.54, 4.18, -0.47], ["As", -0.54, -4.18, -0.48], ["Te", -1.13, 0.0, 4.27], ["Te", 4.22, 2.0, 0.55], ["Te", 4.22, -2.0, 0.55]]}}}, "notes": {"on all the methods": ["Charges from +1 to −1 were calculated, in a supercell of 50 atoms whose images lie 10.0 Å apart. There, at one mean-value k-point, away from Γ, VASP relaxed 52 defect structures with PBEsol, and then, with r²SCAN+rVV10, the best at each charge that the defect held. A relaxation stops, often at its first step in the second functional, once it is predicted to gain under 4 meV more in the first or 8 meV in the second (16 after its first step), and that gain is counted. One that runs out of steps may have up to 50 meV left. The size correction (after Kumagai and Oba) uses a static permittivity of 21 to 140 by axis. Of the structures in PBEsol, 16 began from random distortions on the reported site, at charges of +1 and −1, and ten of these came to no usable end. Where PBEsol left other forms near the best there, the lowest few were relaxed in r²SCAN+rVV10 too. Last, one in PBEsol began from the best structure of a nearby charge. That stage, with its finds carried to nearby charges, lowered the first supercell's own state by 0.32 eV at +1. Since the first supercell's size can decide between close structures, two more of them, at charges of +1 and −1, were relaxed in r²SCAN+rVV10 in a larger one too. No clearly lower state came of that. Each of two sites of As had its own search through the charges. The numbers here are for the site As2, on which the defect costs least in r²SCAN+rVV10, to within 0.05 eV, at a charge of −1.", "At a charge of 0 at least one starting structure didn't settle, or moved atoms too far out for this cell, and is left out.", "The levels on the other site are only for information, and are from r²SCAN+rVV10's energies in the first supercell, counted from HSE06's valence-band top. On As1 it costs 0.37 eV more in mid-gap, and has (0/−1) shallow, under 0.01 eV from the valence-band top by a hydrogen-like model.", "Only the nearest neighbours are listed, so longer bonds may be left out.", "An element's sites are numbered in the order in which the structure lists them.", "Every value leaves out spin–orbit coupling, which in r²SCAN+rVV10 narrows the host's gap by 0.14 eV (26%).", "The host was relaxed with its symmetry kept. On a coarser k-mesh that both codes took, VASP's gap with the supercell's PAW files differs from our DFT code's in HSE06 by −0.042 eV (−5.5%), and in DD-RSH-CAM by −0.019 eV (−3.1%). The conduction-band bottom is set by our DFT code's gap, so depths below it from VASP's cells would change by as much against VASP's own.", "DD-RSH-CAM's share of exact exchange comes from the electronic permittivity in r²SCAN, and wasn't made self-consistent. Fitted to the screening in the random-phase approximation on r²SCAN's bands, its inverse range is 1.20 Å⁻¹.", "The search can still miss a lower structure. In 91 settled defects of a random sample, twelve further random starting structures at each charge that they held lowered the least energy at some Fermi level by over 0.1 eV in 11, in r²SCAN's first supercell. The median of those falls was 0.4 eV (17% of the gap), and the largest 1.9 eV. Counting unstable charges too, 27 of 424 states fell by over 0.1 eV. This record's values include no such further random structures.", "At a charge of +1, the stage with random starts replaced the search's earlier state, for a gain of under 0.5 eV. That earlier state may not have gone on to any larger supercell or hybrid, where it could be the lower. ", "To scale any error here, 0.1 eV is 13% of this crystal's gap in HSE06. The tests and other runs of ours that the methods' notes cite mostly used earlier builds of the programs."], "on r²SCAN+rVV10": ["Aligned by the mean electrostatic potential, HSE06's valence-band top lies 0.15 eV below r²SCAN+rVV10's, and its conduction-band bottom 0.09 eV above r²SCAN+rVV10's, whose gap is 0.52 eV with the supercell's settings. Unless it is said below, a deep level stays put while those edges move, so its depth changes by that edge's shift.", "With r²SCAN+rVV10, VASP also relaxed the states that are stable or nearly so in a larger supercell, of 100 atoms whose images lie 14.6 Å apart, and corrected them likewise. That changed their energies by +0.46 eV at +1 and +0.33 eV at −1. In that cell they and the perfect crystal were last relaxed with four k-points in place of one, which by itself changed their energies by up to 0.01 eV. The results include those changes, while the structures are the first cell's. Any other charge takes the change of the nearest one that was repeated. Counting from the valence-band top, the first cell alone gave (+1/−1) at 0.08 eV. A still larger cell might move the formation energy by up to as much again, either way.", "The level (+1/−1) takes more than one electron at once, but there the charge 0 lies 0.01 eV higher by a hydrogen-like estimate, so near that a negative U isn't shown.", "The level (+1/−1) lies so near the valence-band top that the charge +1 may not be stable.", "The chemical potentials rest on energies at 0 K in r²SCAN+rVV10, by our DFT code, of the elements, the host and any competing phases, each relaxed within its symmetry and searched for lower magnetic states in small cells. Those phases were picked from lists of known and predicted crystals by earlier calculations and learned potentials' estimates, so one may have been missed. Unmeasured cells that seem to be only the host with a little of the guest weren't counted.", "This Zn has no valence electron left to give once the defect's charge is −1, so at +1 the further holes are on the host's atoms."], "on HSE06": ["Our DFT code then relaxed the perfect cell and two of the defect's structures in HSE06, on the same lattice but without dispersion forces. The perfect cell's atoms moved by up to 0.03 Å, which gained 0.08 eV, and the defect's structures were given the same moves beforehand. The valence-band top and the gap of 0.73 eV are HSE06's by our DFT code for the crystal's own cell, whose atoms were relaxed likewise, but on a k-mesh and with its symmetry kept. That narrowed the gap by 0.03 eV.", "At each structure's end our DFT code searched for a lower electronic state, with the net spin free. The atoms were held in that search, so it can miss a state that is lower only once they have moved. For the states that count it found none more than 0.03 eV lower.", "With r²SCAN+rVV10, VASP also relaxed the states that are stable or nearly so in a larger supercell, of 100 atoms whose images lie 14.6 Å apart, and corrected them likewise. That changed their energies by +0.46 eV at +1 and +0.33 eV at −1. In that cell they and the perfect crystal were last relaxed with four k-points in place of one, which by itself changed their energies by up to 0.01 eV. HSE06 wasn't run in that cell, and its energies at those charges are given the same changes. Any other charge takes the change of the nearest one that was repeated.", "As the Fermi level rises through the gap, the defect's charge goes from +1 to −1. (+1/−1) lies 0.06 eV above the valence-band top and 0.67 eV below the conduction-band bottom. It takes more than one electron at once, but there the charge 0 lies 0.06 eV higher by a hydrogen-like estimate, so near that a negative U isn't shown.", "Counting from the valence-band top, the study from r²SCAN+rVV10's energies, in HSE06's gap of 0.76 eV on r²SCAN's structure, has (+1/−1) at 0.02 eV.", "The defect's own relaxation in HSE06 gained 0.11 eV at +1 and 0.06 eV at −1.", "The level (+1/−1) lies so near the valence-band top that the charge +1 may not be stable.", "This Zn has no valence electron left to give once the defect's charge is −1, so at +1 the further holes are on the host's atoms."], "on DD-RSH-CAM": ["Our DFT code then relaxed the perfect cell and two of the defect's structures in DD-RSH-CAM, on the same lattice but without dispersion forces. The perfect cell's atoms moved by up to 0.02 Å, which gained 0.01 eV, and the defect's structures were given the same moves beforehand. The valence-band top and the gap of 0.60 eV are DD-RSH-CAM's by our DFT code for the crystal's own cell, whose atoms were relaxed likewise, but on a k-mesh and with its symmetry kept. That hardly changed the gap. DD-RSH-CAM's share of exact exchange falls from 100% at short range to 3% at long range, which is the inverse of the crystal's electronic permittivity, and is half way between at 0.4 Å.", "At each structure's end our DFT code searched for a lower electronic state, with the net spin free. The atoms were held in that search, so it can miss a state that is lower only once they have moved. For the states that count it found none more than 0.03 eV lower.", "With r²SCAN+rVV10, VASP also relaxed the states that are stable or nearly so in a larger supercell, of 100 atoms whose images lie 14.6 Å apart, and corrected them likewise. That changed their energies by +0.46 eV at +1 and +0.33 eV at −1. In that cell they and the perfect crystal were last relaxed with four k-points in place of one, which by itself changed their energies by up to 0.01 eV. DD-RSH-CAM wasn't run in that cell, and its energies at those charges are given the same changes. Any other charge takes the change of the nearest one that was repeated.", "As the Fermi level rises through the gap, the defect's charge goes from 0 to −1. (0/−1) is shallow: no deeper state of its hole was found, and a hydrogen-like model with a calculated band mass of 0.2 free-electron masses binds it by under 0.01 eV. No positive state was found to be stable in the gap (though the crossing (+1/−1) lies only 0.06 eV inside the valence band).", "Counting from the valence-band top, the study from r²SCAN+rVV10's energies, in HSE06's gap of 0.8 eV, has (+1/−1) at 0.02 eV. That puts (+1/−1) 0.75 eV below HSE06's conduction-band bottom.", "At a charge of +1 it can rearrange, but the best such structure that was found misses being stable by 0.13 eV where it comes nearest: it has 4 Te at 2.60 to 2.89 Å, where As had 6 Te at 2.75 to 2.98 Å (of which 2 Te are now 3.68 to 3.87 Å away), and lies 0.9 Å off the site, and two Te have formed a bond of 2.84 Å.", "The defect's own relaxation in DD-RSH-CAM gained 0.06 eV at +1 and 0.05 eV at −1.", "A shallow level's depth isn't the hybrid's own, since the model takes the mass and permittivity that the study in r²SCAN used."]}, "run_times": ["HSE06 single point, with a search for lower states, in our DFT code (50 atoms): 232 s on 8 vCPUs (AMD EPYC).", "HSE06 relaxation, with a search for lower states, in our DFT code, 3 runs (50 atoms): 231 to 384 s each on 8 vCPUs (AMD EPYC).", "HSE06 band edges of the host in our DFT code (10 atoms): 23 s on 16 vCPUs (AMD EPYC).", "HSE06 relaxation of the host's own cell in our DFT code (10 atoms): 131 s on 8 vCPUs (Intel Xeon).", "HSE06 band edges of the host in our DFT code (10 atoms): 117 s on 8 vCPUs (Intel Xeon).", "DD-RSH-CAM single point, with a search for lower states, in our DFT code (50 atoms): 289 s on 8 vCPUs (AMD EPYC).", "DD-RSH-CAM relaxation, with a search for lower states, in our DFT code, 3 runs (50 atoms): 339 to 1,778 s each on 8 vCPUs (AMD EPYC, Intel Xeon).", "DD-RSH-CAM band edges of the host in our DFT code (10 atoms): 25 s on 16 vCPUs (AMD EPYC).", "DD-RSH-CAM relaxation of the host's own cell in our DFT code (10 atoms): 118 s on 8 vCPUs (Intel Xeon).", "DD-RSH-CAM band edges of the host in our DFT code (10 atoms): 53 s on 8 vCPUs (AMD EPYC).", "HSE06 single point of a reference in our DFT code, 2 runs (2 atoms): 15 to 28 s each on 8 vCPUs (AMD EPYC).", "r²SCAN+rVV10 single point, with a search for lower states, in our DFT code, 3 runs (50 atoms): 45 to 82 s each on 8 vCPUs (AMD EPYC, Intel Xeon).", "r²SCAN+rVV10 single point of a reference in our DFT code, 2 runs (2 atoms): 4 to 8 s each on 8 vCPUs (AMD EPYC, Intel Xeon)."]}